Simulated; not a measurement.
{"formula": "Sc7IrBr12", "space_group": "R-3", "property": "electric field gradients and quadrupole couplings", "method": {"name": "r²SCAN+rVV10", "program": "dft", "known_error": "These runs use's own PAW data, which differ from the ground state's."}, "notes": ["The gradients are for atoms at rest. Vzz is the tensor's principal value of largest size. A coupling is the size of eQVzz/h, for the isotope's tabulated quadrupole moment Q (Stone, IAEA, INDC(NDS)-0833, 2021). A site's number counts its element's sites in the structure's order.", "Spin–orbit coupling is left out, which can move the gradients at and beside Ir. In our tests it moved some heavy elements' by next to nothing, and Bi's in Bi₂Se₃ by over half.", "The remaining notes are on the crystal's structure and ground state.", "With spin–orbit coupling a gap in r²SCAN+rVV10 is usually too narrow, so it needn't be nearer the real one than the gap without."], "caution": "Some of these results are doubtful; see the notes after them.", "structure": {"cell": {"a": 13.902, "c": 9.608}, "sites": [["Sc", "3a", 0, 0, 0], ["Sc", "18f", 0.0462, 0.1665, 0.353], ["Ir", "3b", 0, 0, 0.5], ["Br", "18f", 0.0198, 0.5873, 0.1585], ["Br", "18f", 0.0498, 0.1756, 0.8396]], "relaxed_in": "r²SCAN+rVV10", "starting_structure": "a guess, made by putting other elements into another crystal's structure, and relaxing or resizing it with learned potentials"}, "values": {"sites": {"Sc1": {"Vzz_1e21_V_per_m2": 0.79, "asymmetry": 0.0, "isotope": "45Sc", "quadrupole_coupling_size_MHz": 4.2, "highest_NQR_line_MHz": 0.9}, "Sc2": {"Vzz_1e21_V_per_m2": -4.8, "asymmetry": 0.35, "isotope": "45Sc", "quadrupole_coupling_size_MHz": 25.5, "highest_NQR_line_MHz": 5.4}, "Ir": {"Vzz_1e21_V_per_m2": -9.58, "asymmetry": 0.0, "Vzz_axis": "along c", "isotope": "191Ir", "quadrupole_coupling_size_MHz": 189, "highest_NQR_line_MHz": 94.5}, "Br1": {"Vzz_1e21_V_per_m2": -12.7, "asymmetry": 0.88, "isotope": "79Br", "quadrupole_coupling_size_MHz": 94.6, "highest_NQR_line_MHz": 53.1}, "Br2": {"Vzz_1e21_V_per_m2": 4.53, "asymmetry": 0.22, "isotope": "79Br", "quadrupole_coupling_size_MHz": 33.8, "highest_NQR_line_MHz": 17.1}}}, "ground_state": {"method": "r²SCAN+rVV10", "program": "dft", "energy_above_hull_meV_per_atom": 0, "magnetic_order": "none"}, "notes_on_the_results": {"notes": ["By Löwdin's projections in the DFT code, Ir's d orbitals hold 7.88 electrons, and dxy + dx²−y² − (dxz + dyz)/2 − dz² is −0.01, with z along the axis of Vzz. These counts move charge from anions to cations, so they compare only between sites with like neighbours, and to about 0.03 electron. A positive imbalance makes Vzz more positive, but uneven p orbitals, which aren't counted, often outweigh it.", "The gradient at Ir is less sure than the known error says.", "Where the asymmetry is near 1, Vzz's sign and axis say little.", "The remaining notes are on the crystal's structure and ground state.", "In r²SCAN+rVV10, a gap as narrow as this crystal's is often half the real one, or less.", "Spin–orbit coupling takes the ground state's density of states at the Fermi level from 0.00 to 0.51 per eV per atom."]}, "run_times": {"this_property": ["r²SCAN+rVV10 single point with electric field gradients (20 atoms, 180 k-points): 45 s on 4 vCPUs (Intel Xeon).", "r²SCAN+rVV10 single point (20 atoms, 180 k-points): 33 s on 16 vCPUs (Intel Xeon).", "Together these used 12 vCPU-minutes."]}}